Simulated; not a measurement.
{"material": "amorphous Ta₀.₈Hf₀.₂O₂.₀₆N₀.₂₃ on 4H-SiC", "family": "amorphous insulators on GaN and silicon carbide", "design": {"channel": "4H-SiC", "host": "Ta", "guest": "Hf", "share": 0.2, "nitrogen": 0.1}, "what": "one periodic stack of amorphous Ta₀.₈Hf₀.₂O₂.₀₆N₀.₂₃ and 4H-SiC(0001), with two interfaces", "formula": "Hf6Ta24C120H24N8O72Si120", "method": "Quenched from the melt with the learned potential PET-MAD, and partly relaxed in r²SCAN with the channel's inner planes held. The barriers use this stack's line-up, HSE06 edges for the channel, and dielectric-dependent PBE0 edges for the vibrating glass. The channel is two mirrored halves, whose backs are capped with hydrogen and face each other across a gap.", "check_against_measurements": {"summary": "Barriers for holes were compared with 18 photoemission values from three groups, mostly of simple oxides on GaN. A change of insulator within one group's values was 0.63 eV off, against 1.03 eV for predicting no change, but among the metal oxides alone it was hardly better than predicting no change. Barriers for electrons failed the same check (1.6 eV off, no better than no change), and oxynitrides, the interface's own dipole and the other properties are unchecked.", "properties": {"barrier for holes": {"bar": "missed, with an error in a change of 0.63 eV, where 0.5 was allowed and predicting no change gives 1.03", "least_change_taken_as_resolved": "0.65 eV"}}, "failed": {"barrier for electrons": "an error in a change of 1.63 eV, against a bar of 0.50 and 1.60 for predicting no change"}}, "known_limit": "Against 12 measured cases on GaN and SiC, ten of this method's conduction edges were within about 0.8 eV, as often high as low. MgO's was about 3 eV too low, and that of an oxide of Al and Ti 1.5 eV too high. So a change in the barrier for electrons between insulators was no better than predicting none.", "caveats": ["By our own rule, a cell is partly crystallised if its cations' strongest Bragg peak is over half a perfect crystal's. Glassy ones have 0.15 to 0.4 of it, and some lie between.", "The hybrid's gaps of these glasses can miss those of real films by about 2 eV either way. Silica's is 9.9 eV against a measured 8.9 (Afanas'ev and Stesmans, 2000), and MgO's barriers on GaN are 2.3 eV for holes and 0.1 for electrons, against a measured 1.2 and 2.8 (Supardan and colleagues, 2019)."], "quench_ps": 13.8, "partly_crystallised": false, "strongest_bragg_peak_of_the_cations": 0.366, "barriers_ev": {"electrons": 0.696, "holes": 1.228}, "r2scan_gap_at_one_k_point_ev": 2.731, "largest_force_left_ev_angstrom": 0.035, "structure_from_learned_potential": {"lattice_angstrom": [[9.228, 5.328, 0.0], [-9.228, 5.328, 0.0], [0.0, 0.0, 47.257]], "sites_fractional": [["Si", 0.0009, 0.5055, 0.5788], ["Si", 0.1734, 0.8372, 0.5806], ["Si", 0.0018, 0.0042, 0.5802], ["Si", 0.1674, 0.3334, 0.5782], ["Si", 0.3299, 0.6666, 0.5775], ["Si", 0.3303, 0.164, 0.5811], ["Si", 0.4987, 0.5013, 0.5819], ["Si", 0.66, 0.8347, 0.5806], ["Si", 0.4993, 0.0018, 0.5777], ["Si", 0.6721, 0.3371, 0.581], ["Si", 0.8352, 0.6697, 0.5792], ["Si", 0.8311, 0.1685, 0.5803], ["C", 0.1656, 0.669, 0.5655], ["C", 0.3337, 0.0027, 0.5655], ["C", 0.1673, 0.1677, 0.5661], ["C", 0.3346, 0.5006, 0.5662], ["C", 0.4973, 0.8336, 0.5653], ["C", 0.501, 0.3346, 0.5689], ["C", 0.6655, 0.6686, 0.5679], ["C", 0.8315, 0.0005, 0.5679], ["C", 0.6677, 0.17, 0.5663], ["C", 0.8337, 0.5026, 0.566], ["C", 0.0033, 0.837, 0.5677], ["C", 0.9993, 0.3353, 0.5668], ["Si", 0.1663, 0.6674, 0.5261], ["Si", 0.333, 0.0005, 0.5264], ["Si", 0.167, 0.1665, 0.5265], ["Si", 0.334, 0.4998, 0.5264], ["Si", 0.4996, 0.8334, 0.526], ["Si", 0.5001, 0.3335, 0.5277], ["Si", 0.666, 0.6668, 0.5272], ["Si", 0.8328, 0.9999, 0.5272], ["Si", 0.6669, 0.1677, 0.5265], ["Si", 0.8331, 0.5001, 0.5264], ["Si", 0.001, 0.8342, 0.5271], ["Si", 0.9995, 0.3334, 0.5266], ["C", 0.1667, 0.5, 0.5134], ["C", 0.3333, 0.8333, 0.5134], ["C", 0.1667, 1.0, 0.5134], ["C", 0.3333, 0.3333, 0.5134], ["C", 0.5, 0.6667, 0.5134], ["C", 0.5, 0.1667, 0.5134], ["C", 0.6667, 0.5, 0.5134], ["C", 0.8333, 0.8333, 0.5134], ["C", 0.6667, 1.0, 0.5134], ["C", 0.8333, 0.3333, 0.5134], ["C", 0.0, 0.6667, 0.5134], ["C", 0.0, 0.1667, 0.5134], ["Si", 0.1667, 0.5, 0.4733], ["Si", 0.3333, 0.8333, 0.4733], ["Si", 0.1667, 1.0, 0.4733], ["Si", 0.3333, 0.3333, 0.4733], ["Si", 0.5, 0.6667, 0.4733], ["Si", 0.5, 0.1667, 0.4733], ["Si", 0.6667, 0.5, 0.4733], ["Si", 0.8333, 0.8333, 0.4733], ["Si", 0.6667, 1.0, 0.4733], ["Si", 0.8333, 0.3333, 0.4733], ["Si", 0.0, 0.6667, 0.4733], ["Si", 0.0, 0.1667, 0.4733], ["C", 0.1667, 0.6667, 0.46], ["C", 0.3333, 0.0, 0.46], ["C", 0.1667, 0.1667, 0.46], ["C", 0.3333, 0.5, 0.46], ["C", 0.5, 0.8333, 0.46], ["C", 0.5, 0.3333, 0.46], ["C", 0.6667, 0.6667, 0.46], ["C", 0.8333, 0.0, 0.46], ["C", 0.6667, 0.1667, 0.46], ["C", 0.8333, 0.5, 0.46], ["C", 0.0, 0.8333, 0.46], ["C", 0.0, 0.3333, 0.46], ["Si", 0.1667, 0.6667, 0.42], ["Si", 0.3333, 0.0, 0.42], ["Si", 0.1667, 0.1667, 0.42], ["Si", 0.3333, 0.5, 0.42], ["Si", 0.5, 0.8333, 0.42], ["Si", 0.5, 0.3333, 0.42], ["Si", 0.6667, 0.6667, 0.42], ["Si", 0.8333, 0.0, 0.42], ["Si", 0.6667, 0.1667, 0.42], ["Si", 0.8333, 0.5, 0.42], ["Si", 0.0, 0.8333, 0.42], ["Si", 0.0, 0.3333, 0.42], ["C", 1.0, 0.5, 0.4069], ["C", 0.1667, 0.8333, 0.4069], ["C", 0.0, 0.0, 0.4069], ["C", 0.1667, 0.3333, 0.4069], ["C", 0.3333, 0.6667, 0.4069], ["C", 0.3333, 0.1667, 0.4069], ["C", 0.5, 0.5, 0.4069], ["C", 0.6667, 0.8333, 0.4069], ["C", 0.5, 1.0, 0.4069], ["C", 0.6667, 0.3333, 0.4069], ["C", 0.8333, 0.6667, 0.4069], ["C", 0.8333, 0.1667, 0.4069], ["Si", 1.0, 0.5, 0.3668], ["Si", 0.1667, 0.8333, 0.3668], ["Si", 0.0, 0.0, 0.3668], ["Si", 0.1667, 0.3333, 0.3668], ["Si", 0.3333, 0.6667, 0.3668], ["Si", 0.3333, 0.1667, 0.3668], ["Si", 0.5, 0.5, 0.3668], ["Si", 0.6667, 0.8333, 0.3668], ["Si", 0.5, 1.0, 0.3668], ["Si", 0.6667, 0.3333, 0.3668], ["Si", 0.8333, 0.6667, 0.3668], ["Si", 0.8333, 0.1667, 0.3668], ["C", 0.1667, 0.6667, 0.3534], ["C", 0.3333, 0.0, 0.3534], ["C", 0.1667, 0.1667, 0.3534], ["C", 0.3333, 0.5, 0.3534], ["C", 0.5, 0.8333, 0.3534], ["C", 0.5, 0.3333, 0.3534], ["C", 0.6667, 0.6667, 0.3534], ["C", 0.8333, 0.0, 0.3534], ["C", 0.6667, 0.1667, 0.3534], ["C", 0.8333, 0.5, 0.3534], ["C", 0.0, 0.8333, 0.3534], ["C", 0.0, 0.3333, 0.3534], ["H", 0.1667, 0.6667, 0.3308], ["H", 0.3333, 0.0, 0.3308], ["H", 0.1667, 0.1667, 0.3308], ["H", 0.3333, 0.5, 0.3308], ["H", 0.5, 0.8333, 0.3308], ["H", 0.5, 0.3333, 0.3308], ["H", 0.6667, 0.6667, 0.3308], ["H", 0.8333, 0.0, 0.3308], ["H", 0.6667, 0.1667, 0.3308], ["H", 0.8333, 0.5, 0.3308], ["H", 0.0, 0.8333, 0.3308], ["H", 0.0, 0.3333, 0.3308], ["Si", 0.0022, 0.5077, 0.9972], ["Si", 0.1632, 0.8303, 0.0006], ["Si", 0.0015, 0.0055, 0.0001], ["Si", 0.1693, 0.3379, 0.0006], ["Si", 0.3333, 0.6683, 0.0005], ["Si", 0.3318, 0.1715, 0.0017], ["Si", 0.5003, 0.5054, 0.9997], ["Si", 0.6712, 0.8351, 0.0002], ["Si", 0.5067, 0.0044, 0.0016], ["Si", 0.6686, 0.3334, 0.0001], ["Si", 0.8288, 0.665, 0.9994], ["Si", 0.8354, 0.1678, 0.9998], ["C", 0.1667, 0.668, 0.0135], ["C", 0.3336, 0.0012, 0.0126], ["C", 0.166, 0.1699, 0.0143], ["C", 0.334, 0.5027, 0.014], ["C", 0.5025, 0.8349, 0.0129], ["C", 0.5017, 0.3368, 0.0127], ["C", 0.6668, 0.6681, 0.0139], ["C", 0.8351, 0.0021, 0.0138], ["C", 0.6701, 0.1693, 0.0143], ["C", 0.8347, 0.5019, 0.0124], ["C", 0.9981, 0.8345, 0.0122], ["C", 0.0014, 0.3388, 0.0117], ["Si", 0.1661, 0.6662, 0.0533], ["Si", 0.3333, 1.0, 0.0532], ["Si", 0.1662, 0.1673, 0.0538], ["Si", 0.3334, 0.5004, 0.0535], ["Si", 0.5006, 0.8334, 0.0533], ["Si", 0.5006, 0.3344, 0.0531], ["Si", 0.6667, 0.6668, 0.0534], ["Si", 0.8337, 0.0003, 0.0534], ["Si", 0.6676, 0.1672, 0.0537], ["Si", 0.8339, 0.5003, 0.0528], ["Si", 0.9992, 0.8333, 0.0529], ["Si", 0.0001, 0.3349, 0.0526], ["C", 0.1667, 0.5, 0.0665], ["C", 0.3333, 0.8333, 0.0665], ["C", 0.1667, 1.0, 0.0665], ["C", 0.3333, 0.3333, 0.0665], ["C", 0.5, 0.6667, 0.0665], ["C", 0.5, 0.1667, 0.0665], ["C", 0.6667, 0.5, 0.0665], ["C", 0.8333, 0.8333, 0.0665], ["C", 0.6667, 1.0, 0.0665], ["C", 0.8333, 0.3333, 0.0665], ["C", 0.0, 0.6667, 0.0665], ["C", 0.0, 0.1667, 0.0665], ["Si", 0.1667, 0.5, 0.1066], ["Si", 0.3333, 0.8333, 0.1066], ["Si", 0.1667, 1.0, 0.1066], ["Si", 0.3333, 0.3333, 0.1066], ["Si", 0.5, 0.6667, 0.1066], ["Si", 0.5, 0.1667, 0.1066], ["Si", 0.6667, 0.5, 0.1066], ["Si", 0.8333, 0.8333, 0.1066], ["Si", 0.6667, 1.0, 0.1066], ["Si", 0.8333, 0.3333, 0.1066], ["Si", 0.0, 0.6667, 0.1066], ["Si", 0.0, 0.1667, 0.1066], ["C", 0.1667, 0.6667, 0.1199], ["C", 0.3333, 0.0, 0.1199], ["C", 0.1667, 0.1667, 0.1199], ["C", 0.3333, 0.5, 0.1199], ["C", 0.5, 0.8333, 0.1199], ["C", 0.5, 0.3333, 0.1199], ["C", 0.6667, 0.6667, 0.1199], ["C", 0.8333, 0.0, 0.1199], ["C", 0.6667, 0.1667, 0.1199], ["C", 0.8333, 0.5, 0.1199], ["C", 0.0, 0.8333, 0.1199], ["C", 0.0, 0.3333, 0.1199], ["Si", 0.1667, 0.6667, 0.1599], ["Si", 0.3333, 0.0, 0.1599], ["Si", 0.1667, 0.1667, 0.1599], ["Si", 0.3333, 0.5, 0.1599], ["Si", 0.5, 0.8333, 0.1599], ["Si", 0.5, 0.3333, 0.1599], ["Si", 0.6667, 0.6667, 0.1599], ["Si", 0.8333, 0.0, 0.1599], ["Si", 0.6667, 0.1667, 0.1599], ["Si", 0.8333, 0.5, 0.1599], ["Si", 0.0, 0.8333, 0.1599], ["Si", 0.0, 0.3333, 0.1599], ["C", 1.0, 0.5, 0.173], ["C", 0.1667, 0.8333, 0.173], ["C", 0.0, 0.0, 0.173], ["C", 0.1667, 0.3333, 0.173], ["C", 0.3333, 0.6667, 0.173], ["C", 0.3333, 0.1667, 0.173], ["C", 0.5, 0.5, 0.173], ["C", 0.6667, 0.8333, 0.173], ["C", 0.5, 1.0, 0.173], ["C", 0.6667, 0.3333, 0.173], ["C", 0.8333, 0.6667, 0.173], ["C", 0.8333, 0.1667, 0.173], ["Si", 1.0, 0.5, 0.2131], ["Si", 0.1667, 0.8333, 0.2131], ["Si", 0.0, 0.0, 0.2131], ["Si", 0.1667, 0.3333, 0.2131], ["Si", 0.3333, 0.6667, 0.2131], ["Si", 0.3333, 0.1667, 0.2131], ["Si", 0.5, 0.5, 0.2131], ["Si", 0.6667, 0.8333, 0.2131], ["Si", 0.5, 1.0, 0.2131], ["Si", 0.6667, 0.3333, 0.2131], ["Si", 0.8333, 0.6667, 0.2131], ["Si", 0.8333, 0.1667, 0.2131], ["C", 0.1667, 0.6667, 0.2265], ["C", 0.3333, 0.0, 0.2265], ["C", 0.1667, 0.1667, 0.2265], ["C", 0.3333, 0.5, 0.2265], ["C", 0.5, 0.8333, 0.2265], ["C", 0.5, 0.3333, 0.2265], ["C", 0.6667, 0.6667, 0.2265], ["C", 0.8333, 0.0, 0.2265], ["C", 0.6667, 0.1667, 0.2265], ["C", 0.8333, 0.5, 0.2265], ["C", 0.0, 0.8333, 0.2265], ["C", 0.0, 0.3333, 0.2265], ["H", 0.1667, 0.6667, 0.2491], ["H", 0.3333, 0.0, 0.2491], ["H", 0.1667, 0.1667, 0.2491], ["H", 0.3333, 0.5, 0.2491], ["H", 0.5, 0.8333, 0.2491], ["H", 0.5, 0.3333, 0.2491], ["H", 0.6667, 0.6667, 0.2491], ["H", 0.8333, 0.0, 0.2491], ["H", 0.6667, 0.1667, 0.2491], ["H", 0.8333, 0.5, 0.2491], ["H", 0.0, 0.8333, 0.2491], ["H", 0.0, 0.3333, 0.2491], ["O", 0.6917, 0.024, 0.918], ["O", 0.5521, 0.5811, 0.8087], ["O", 0.7041, 0.3518, 0.6156], ["O", 0.956, 0.6739, 0.6698], ["Ta", 0.8257, 0.9933, 0.937], ["O", 0.4928, 0.5051, 0.617], ["O", 0.5158, 0.3261, 0.7497], ["O", 0.5757, 0.6981, 0.6648], ["Ta", 0.1168, 0.6636, 0.9288], ["Ta", 0.1426, 0.1391, 0.6446], ["Ta", 0.2766, 0.8317, 0.8169], ["O", 0.1178, 0.9222, 0.8748], ["O", 0.7681, 0.0945, 0.6743], ["Hf", 0.6801, 0.5053, 0.8221], ["Ta", 0.9458, 0.1501, 0.698], ["O", 0.8204, 0.6774, 0.8454], ["N", 0.1006, 0.6298, 0.8288], ["O", 0.5404, 0.1518, 0.657], ["O", 0.407, 0.5803, 0.7505], ["O", 0.1536, 0.2658, 0.7058], ["O", 0.322, 0.296, 0.6597], ["O", 0.6908, 0.8375, 0.9656], ["O", 0.9641, 0.4911, 0.7498], ["O", 0.4573, 0.4751, 0.7033], ["Ta", 0.4663, 0.7511, 0.6415], ["O", 0.6313, 0.4854, 0.9117], ["O", 0.0004, 0.6437, 0.8985], ["O", 0.1194, 0.0039, 0.7212], ["O", 0.0073, 0.5162, 0.6139], ["O", 0.2974, 0.3566, 0.9177], ["O", 0.6725, 0.3156, 0.9658], ["O", 0.8383, 0.5548, 0.7952], ["Ta", 0.6109, 0.3244, 0.8915], ["O", 0.8208, 0.1733, 0.6149], ["O", 0.9515, 0.354, 0.7958], ["N", 0.8869, 0.3962, 0.6611], ["O", 0.4989, 0.0039, 0.612], ["N", 0.5, 0.526, 0.9639], ["O", 0.0124, 0.5358, 0.9629], ["Ta", 0.7331, 0.2032, 0.648], ["O", 0.9185, 0.3071, 0.7117], ["Ta", 0.6071, 0.4907, 0.7289], ["Ta", 0.5166, 0.1693, 0.7759], ["N", 0.0964, 0.7567, 0.7177], ["O", 0.9995, 0.1314, 0.9173], ["O", 0.1652, 0.749, 0.7765], ["O", 0.3454, 0.0372, 0.7522], ["N", 0.3116, 0.14, 0.6171], ["O", 0.4283, 0.1921, 0.8739], ["O", 0.3172, 0.6557, 0.612], ["O", 0.8073, 0.6532, 0.9649], ["O", 0.6554, 0.4828, 0.6603], ["O", 0.3181, 0.5476, 0.6567], ["Ta", 0.8292, 0.8724, 0.7475], ["O", 0.5111, 0.661, 0.918], ["O", 0.5575, 0.3039, 0.8043], ["O", 0.8414, 0.8022, 0.7105], ["Ta", 0.1549, 0.8858, 0.7495], ["O", 0.9866, 0.0154, 0.6735], ["Hf", 0.9706, 0.528, 0.7075], ["Ta", 0.8319, 0.5311, 0.6427], ["O", 0.1858, 0.3413, 0.9657], ["N", 0.8248, 0.1523, 0.9638], ["O", 0.0143, 0.0239, 0.6147], ["O", 0.0484, 0.2545, 0.6579], ["O", 0.5067, 0.1409, 0.9194], ["O", 0.398, 0.8576, 0.6592], ["Ta", 0.3533, 0.0076, 0.6384], ["O", 0.1642, 0.8257, 0.9654], ["N", 0.2813, 0.8508, 0.915], ["O", 0.6879, 0.1874, 0.7627], ["O", 0.2317, 0.0713, 0.919], ["O", 0.6919, 0.3982, 0.8573], ["Ta", 0.6676, 0.6406, 0.937], ["O", 0.1743, 0.5426, 0.7042], ["O", 0.1925, 0.5481, 0.9182], ["O", 0.4357, 0.0066, 0.8003], ["Hf", 0.012, 0.727, 0.8555], ["O", 0.3264, 0.6616, 0.966], ["Ta", 0.4781, 0.4862, 0.6583], ["O", 0.3515, 0.8925, 0.8554], ["Ta", 0.2517, 0.4474, 0.7239], ["O", 0.626, 0.8321, 0.6145], ["O", 0.313, 0.1639, 0.9669], ["O", 0.6806, 0.6503, 0.7534], ["Hf", 0.9059, 0.273, 0.7561], ["O", 0.2039, 0.8457, 0.6145], ["Ta", 0.1713, 0.1875, 0.9371], ["Ta", 0.513, 0.6861, 0.7824], ["O", 0.1669, 0.3303, 0.613], ["O", 0.8406, 0.6603, 0.6137], ["Ta", 0.0304, 0.8647, 0.6927], ["O", 0.1413, 0.8871, 0.823], ["O", 0.8058, 0.8212, 0.9197], ["O", 0.1925, 0.987, 0.6633], ["O", 0.7612, 0.4878, 0.713], ["Hf", 0.1162, 0.4456, 0.6405], ["Ta", 0.306, 0.9885, 0.8836], ["Ta", 0.6915, 0.1834, 0.94], ["O", 0.5149, 0.0172, 0.9664], ["Hf", 0.3365, 0.9992, 0.9461], ["O", 0.1325, 0.3679, 0.7543], ["Ta", 0.0088, 0.5506, 0.793], ["Ta", 0.3488, 0.5352, 0.9381], ["N", 0.8851, 0.069, 0.7358], ["O", 0.6793, 0.8658, 0.7729], ["O", 0.3917, 0.7304, 0.8016], ["O", 0.0077, 0.0269, 0.9653], ["O", 0.7698, 0.3143, 0.909], ["O", 0.9816, 0.8766, 0.7675]]}, "structure_after_r2scan": {"lattice_angstrom": [[9.228, 5.328, 0.0], [-9.228, 5.328, 0.0], [0.0, 0.0, 47.257]], "sites_fractional": [["Si", 0.0006, 0.5028, 0.5791], ["Si", 0.1743, 0.8349, 0.5805], ["Si", 0.0006, 0.0016, 0.58], ["Si", 0.1662, 0.3317, 0.5783], ["Si", 0.3298, 0.6647, 0.5776], ["Si", 0.3287, 0.1615, 0.5811], ["Si", 0.4979, 0.4989, 0.5818], ["Si", 0.6592, 0.8324, 0.5809], ["Si", 0.5015, 0.0032, 0.5782], ["Si", 0.6709, 0.3342, 0.5806], ["Si", 0.8351, 0.6671, 0.5796], ["Si", 0.8315, 0.167, 0.5798], ["C", 0.1652, 0.6665, 0.5657], ["C", 0.3346, 0.0014, 0.5657], ["C", 0.1663, 0.1661, 0.5661], ["C", 0.3341, 0.4988, 0.5662], ["C", 0.4972, 0.8334, 0.5658], ["C", 0.4999, 0.3324, 0.569], ["C", 0.6656, 0.667, 0.5683], ["C", 0.8306, 0.9982, 0.5679], ["C", 0.6683, 0.1689, 0.5659], ["C", 0.8335, 0.5007, 0.5662], ["C", 0.0031, 0.8348, 0.5679], ["C", 0.9993, 0.3339, 0.5666], ["Si", 0.1661, 0.6669, 0.5262], ["Si", 0.3333, 0.0003, 0.5264], ["Si", 0.1669, 0.1663, 0.5265], ["Si", 0.3339, 0.4995, 0.5265], ["Si", 0.4995, 0.8334, 0.5263], ["Si", 0.4998, 0.3329, 0.5276], ["Si", 0.6661, 0.6665, 0.5274], ["Si", 0.8324, 0.9993, 0.5272], ["Si", 0.667, 0.1674, 0.5264], ["Si", 0.8332, 0.4998, 0.5265], ["Si", 0.001, 0.8337, 0.5272], ["Si", 0.9995, 0.3334, 0.5266], ["C", 0.1667, 0.5, 0.5134], ["C", 0.3333, 0.8333, 0.5134], ["C", 0.1667, 1.0, 0.5134], ["C", 0.3333, 0.3333, 0.5134], ["C", 0.5, 0.6667, 0.5134], ["C", 0.5, 0.1667, 0.5134], ["C", 0.6667, 0.5, 0.5134], ["C", 0.8333, 0.8333, 0.5134], ["C", 0.6667, 1.0, 0.5134], ["C", 0.8333, 0.3333, 0.5134], ["C", 0.0, 0.6667, 0.5134], ["C", 0.0, 0.1667, 0.5134], ["Si", 0.1667, 0.5, 0.4733], ["Si", 0.3333, 0.8333, 0.4733], ["Si", 0.1667, 1.0, 0.4733], ["Si", 0.3333, 0.3333, 0.4733], ["Si", 0.5, 0.6667, 0.4733], ["Si", 0.5, 0.1667, 0.4733], ["Si", 0.6667, 0.5, 0.4733], ["Si", 0.8333, 0.8333, 0.4733], ["Si", 0.6667, 1.0, 0.4733], ["Si", 0.8333, 0.3333, 0.4733], ["Si", 0.0, 0.6667, 0.4733], ["Si", 0.0, 0.1667, 0.4733], ["C", 0.1667, 0.6667, 0.46], ["C", 0.3333, 0.0, 0.46], ["C", 0.1667, 0.1667, 0.46], ["C", 0.3333, 0.5, 0.46], ["C", 0.5, 0.8333, 0.46], ["C", 0.5, 0.3333, 0.46], ["C", 0.6667, 0.6667, 0.46], ["C", 0.8333, 0.0, 0.46], ["C", 0.6667, 0.1667, 0.46], ["C", 0.8333, 0.5, 0.46], ["C", 0.0, 0.8333, 0.46], ["C", 0.0, 0.3333, 0.46], ["Si", 0.1667, 0.6667, 0.42], ["Si", 0.3333, 0.0, 0.42], ["Si", 0.1667, 0.1667, 0.42], ["Si", 0.3333, 0.5, 0.42], ["Si", 0.5, 0.8333, 0.42], ["Si", 0.5, 0.3333, 0.42], ["Si", 0.6667, 0.6667, 0.42], ["Si", 0.8333, 0.0, 0.42], ["Si", 0.6667, 0.1667, 0.42], ["Si", 0.8333, 0.5, 0.42], ["Si", 0.0, 0.8333, 0.42], ["Si", 0.0, 0.3333, 0.42], ["C", 1.0, 0.5, 0.4069], ["C", 0.1667, 0.8333, 0.4069], ["C", 0.0, 0.0, 0.4069], ["C", 0.1667, 0.3333, 0.4069], ["C", 0.3333, 0.6667, 0.4069], ["C", 0.3333, 0.1667, 0.4069], ["C", 0.5, 0.5, 0.4069], ["C", 0.6667, 0.8333, 0.4069], ["C", 0.5, 1.0, 0.4069], ["C", 0.6667, 0.3333, 0.4069], ["C", 0.8333, 0.6667, 0.4069], ["C", 0.8333, 0.1667, 0.4069], ["Si", 1.0, 0.5, 0.3668], ["Si", 0.1667, 0.8333, 0.3668], ["Si", 0.0, 0.0, 0.3668], ["Si", 0.1667, 0.3333, 0.3668], ["Si", 0.3333, 0.6667, 0.3668], ["Si", 0.3333, 0.1667, 0.3668], ["Si", 0.5, 0.5, 0.3668], ["Si", 0.6667, 0.8333, 0.3668], ["Si", 0.5, 1.0, 0.3668], ["Si", 0.6667, 0.3333, 0.3668], ["Si", 0.8333, 0.6667, 0.3668], ["Si", 0.8333, 0.1667, 0.3668], ["C", 0.1667, 0.6667, 0.3534], ["C", 0.3333, 0.0, 0.3534], ["C", 0.1667, 0.1667, 0.3534], ["C", 0.3333, 0.5, 0.3534], ["C", 0.5, 0.8333, 0.3534], ["C", 0.5, 0.3333, 0.3534], ["C", 0.6667, 0.6667, 0.3534], ["C", 0.8333, 0.0, 0.3534], ["C", 0.6667, 0.1667, 0.3534], ["C", 0.8333, 0.5, 0.3534], ["C", 0.0, 0.8333, 0.3534], ["C", 0.0, 0.3333, 0.3534], ["H", 0.1667, 0.6667, 0.3308], ["H", 0.3333, 0.0, 0.3308], ["H", 0.1667, 0.1667, 0.3308], ["H", 0.3333, 0.5, 0.3308], ["H", 0.5, 0.8333, 0.3308], ["H", 0.5, 0.3333, 0.3308], ["H", 0.6667, 0.6667, 0.3308], ["H", 0.8333, 0.0, 0.3308], ["H", 0.6667, 0.1667, 0.3308], ["H", 0.8333, 0.5, 0.3308], ["H", 0.0, 0.8333, 0.3308], ["H", 0.0, 0.3333, 0.3308], ["Si", 0.0014, 0.5049, 0.9975], ["Si", 0.1624, 0.8275, 0.0006], ["Si", 0.0007, 0.0029, 0.0002], ["Si", 0.169, 0.3354, 0.0004], ["Si", 0.3321, 0.6655, 0.0004], ["Si", 0.3308, 0.1685, 0.0015], ["Si", 0.4998, 0.503, 0.9996], ["Si", 0.6706, 0.8325, 0.0002], ["Si", 0.5056, 0.0018, 0.0016], ["Si", 0.6684, 0.331, 0.0002], ["Si", 0.828, 0.6623, 0.9995], ["Si", 0.8346, 0.1648, 0.9999], ["C", 0.1663, 0.6658, 0.0136], ["C", 0.3329, 0.999, 0.0126], ["C", 0.1657, 0.1678, 0.0142], ["C", 0.3333, 0.5004, 0.0139], ["C", 0.5018, 0.8325, 0.0127], ["C", 0.501, 0.3342, 0.0125], ["C", 0.6664, 0.666, 0.0139], ["C", 0.8346, 0.9996, 0.0139], ["C", 0.6693, 0.1668, 0.0144], ["C", 0.834, 0.4996, 0.0126], ["C", 0.9976, 0.8322, 0.0121], ["C", 0.001, 0.3362, 0.0116], ["Si", 0.1661, 0.6658, 0.0532], ["Si", 0.3331, 0.9995, 0.0532], ["Si", 0.1661, 0.167, 0.0537], ["Si", 0.3333, 0.5, 0.0534], ["Si", 0.5005, 0.8329, 0.0531], ["Si", 0.5004, 0.3339, 0.053], ["Si", 0.6665, 0.6664, 0.0534], ["Si", 0.8335, 0.9998, 0.0534], ["Si", 0.6675, 0.1668, 0.0537], ["Si", 0.8337, 0.4999, 0.0528], ["Si", 0.9989, 0.8328, 0.0529], ["Si", 0.0001, 0.3343, 0.0525], ["C", 0.1667, 0.5, 0.0665], ["C", 0.3333, 0.8333, 0.0665], ["C", 0.1667, 1.0, 0.0665], ["C", 0.3333, 0.3333, 0.0665], ["C", 0.5, 0.6667, 0.0665], ["C", 0.5, 0.1667, 0.0665], ["C", 0.6667, 0.5, 0.0665], ["C", 0.8333, 0.8333, 0.0665], ["C", 0.6667, 1.0, 0.0665], ["C", 0.8333, 0.3333, 0.0665], ["C", 0.0, 0.6667, 0.0665], ["C", 0.0, 0.1667, 0.0665], ["Si", 0.1667, 0.5, 0.1066], ["Si", 0.3333, 0.8333, 0.1066], ["Si", 0.1667, 1.0, 0.1066], ["Si", 0.3333, 0.3333, 0.1066], ["Si", 0.5, 0.6667, 0.1066], ["Si", 0.5, 0.1667, 0.1066], ["Si", 0.6667, 0.5, 0.1066], ["Si", 0.8333, 0.8333, 0.1066], ["Si", 0.6667, 1.0, 0.1066], ["Si", 0.8333, 0.3333, 0.1066], ["Si", 0.0, 0.6667, 0.1066], ["Si", 0.0, 0.1667, 0.1066], ["C", 0.1667, 0.6667, 0.1199], ["C", 0.3333, 0.0, 0.1199], ["C", 0.1667, 0.1667, 0.1199], ["C", 0.3333, 0.5, 0.1199], ["C", 0.5, 0.8333, 0.1199], ["C", 0.5, 0.3333, 0.1199], ["C", 0.6667, 0.6667, 0.1199], ["C", 0.8333, 0.0, 0.1199], ["C", 0.6667, 0.1667, 0.1199], ["C", 0.8333, 0.5, 0.1199], ["C", 0.0, 0.8333, 0.1199], ["C", 0.0, 0.3333, 0.1199], ["Si", 0.1667, 0.6667, 0.1599], ["Si", 0.3333, 0.0, 0.1599], ["Si", 0.1667, 0.1667, 0.1599], ["Si", 0.3333, 0.5, 0.1599], ["Si", 0.5, 0.8333, 0.1599], ["Si", 0.5, 0.3333, 0.1599], ["Si", 0.6667, 0.6667, 0.1599], ["Si", 0.8333, 0.0, 0.1599], ["Si", 0.6667, 0.1667, 0.1599], ["Si", 0.8333, 0.5, 0.1599], ["Si", 0.0, 0.8333, 0.1599], ["Si", 0.0, 0.3333, 0.1599], ["C", 1.0, 0.5, 0.173], ["C", 0.1667, 0.8333, 0.173], ["C", 0.0, 0.0, 0.173], ["C", 0.1667, 0.3333, 0.173], ["C", 0.3333, 0.6667, 0.173], ["C", 0.3333, 0.1667, 0.173], ["C", 0.5, 0.5, 0.173], ["C", 0.6667, 0.8333, 0.173], ["C", 0.5, 1.0, 0.173], ["C", 0.6667, 0.3333, 0.173], ["C", 0.8333, 0.6667, 0.173], ["C", 0.8333, 0.1667, 0.173], ["Si", 1.0, 0.5, 0.2131], ["Si", 0.1667, 0.8333, 0.2131], ["Si", 0.0, 0.0, 0.2131], ["Si", 0.1667, 0.3333, 0.2131], ["Si", 0.3333, 0.6667, 0.2131], ["Si", 0.3333, 0.1667, 0.2131], ["Si", 0.5, 0.5, 0.2131], ["Si", 0.6667, 0.8333, 0.2131], ["Si", 0.5, 1.0, 0.2131], ["Si", 0.6667, 0.3333, 0.2131], ["Si", 0.8333, 0.6667, 0.2131], ["Si", 0.8333, 0.1667, 0.2131], ["C", 0.1667, 0.6667, 0.2265], ["C", 0.3333, 0.0, 0.2265], ["C", 0.1667, 0.1667, 0.2265], ["C", 0.3333, 0.5, 0.2265], ["C", 0.5, 0.8333, 0.2265], ["C", 0.5, 0.3333, 0.2265], ["C", 0.6667, 0.6667, 0.2265], ["C", 0.8333, 0.0, 0.2265], ["C", 0.6667, 0.1667, 0.2265], ["C", 0.8333, 0.5, 0.2265], ["C", 0.0, 0.8333, 0.2265], ["C", 0.0, 0.3333, 0.2265], ["H", 0.1667, 0.6667, 0.2491], ["H", 0.3333, 0.0, 0.2491], ["H", 0.1667, 0.1667, 0.2491], ["H", 0.3333, 0.5, 0.2491], ["H", 0.5, 0.8333, 0.2491], ["H", 0.5, 0.3333, 0.2491], ["H", 0.6667, 0.6667, 0.2491], ["H", 0.8333, 0.0, 0.2491], ["H", 0.6667, 0.1667, 0.2491], ["H", 0.8333, 0.5, 0.2491], ["H", 0.0, 0.8333, 0.2491], ["H", 0.0, 0.3333, 0.2491], ["O", 0.689, 0.017, 0.9185], ["O", 0.5418, 0.5514, 0.8083], ["O", 0.6984, 0.3424, 0.6154], ["O", 0.9548, 0.6565, 0.6699], ["Ta", 0.8252, 0.9877, 0.9371], ["O", 0.4891, 0.4991, 0.6169], ["O", 0.5031, 0.2977, 0.7504], ["O", 0.5654, 0.6823, 0.666], ["Ta", 0.1134, 0.6546, 0.929], ["Ta", 0.1331, 0.1224, 0.6452], ["Ta", 0.2714, 0.805, 0.8177], ["O", 0.1098, 0.9091, 0.8731], ["O", 0.7529, 0.0731, 0.6721], ["Hf", 0.6718, 0.4789, 0.8219], ["Ta", 0.9243, 0.1229, 0.6967], ["O", 0.8149, 0.6565, 0.8436], ["N", 0.0881, 0.6035, 0.8292], ["O", 0.5311, 0.1456, 0.6587], ["O", 0.3956, 0.5445, 0.7504], ["O", 0.1357, 0.2347, 0.7052], ["O", 0.3119, 0.2838, 0.659], ["O", 0.6909, 0.8326, 0.9656], ["O", 0.9529, 0.4624, 0.7498], ["O", 0.4461, 0.4482, 0.7028], ["Ta", 0.4626, 0.7403, 0.6417], ["O", 0.6303, 0.4788, 0.9117], ["O", 0.9964, 0.6328, 0.8987], ["O", 0.1184, 0.9826, 0.7214], ["O", 0.0038, 0.5085, 0.6144], ["O", 0.2984, 0.3507, 0.9176], ["O", 0.6734, 0.3125, 0.9659], ["O", 0.8248, 0.5206, 0.7943], ["Ta", 0.6049, 0.313, 0.892], ["O", 0.824, 0.1714, 0.6144], ["O", 0.9449, 0.3271, 0.7956], ["N", 0.8731, 0.3756, 0.6609], ["O", 0.5107, 0.0186, 0.6128], ["N", 0.4987, 0.522, 0.9637], ["O", 0.0096, 0.5297, 0.9631], ["Ta", 0.7183, 0.1868, 0.6464], ["O", 0.9013, 0.279, 0.7116], ["Ta", 0.5924, 0.4605, 0.729], ["Ta", 0.5072, 0.142, 0.7765], ["N", 0.0812, 0.7296, 0.7186], ["O", 0.9986, 0.1264, 0.9173], ["O", 0.1543, 0.7197, 0.7767], ["O", 0.3353, 0.0075, 0.7531], ["N", 0.3065, 0.1307, 0.6171], ["O", 0.4233, 0.1773, 0.8739], ["O", 0.3175, 0.6525, 0.6121], ["O", 0.8055, 0.6478, 0.9649], ["O", 0.6513, 0.4745, 0.6598], ["O", 0.3096, 0.5334, 0.6562], ["Ta", 0.8174, 0.8461, 0.7474], ["O", 0.5098, 0.6551, 0.918], ["O", 0.5472, 0.2738, 0.8053], ["O", 0.8348, 0.7812, 0.7102], ["Ta", 0.1435, 0.8586, 0.7506], ["O", 0.9753, 0.9925, 0.6735], ["Hf", 0.9571, 0.5021, 0.7077], ["Ta", 0.8281, 0.52, 0.6424], ["O", 0.1861, 0.3372, 0.9654], ["N", 0.8234, 0.1466, 0.9639], ["O", 0.0094, 0.0159, 0.6147], ["O", 0.0371, 0.2345, 0.658], ["O", 0.5042, 0.1352, 0.9201], ["O", 0.3977, 0.8511, 0.6585], ["Ta", 0.3507, 0.0034, 0.6389], ["O", 0.1628, 0.8212, 0.9654], ["N", 0.2758, 0.8428, 0.915], ["O", 0.6781, 0.161, 0.7632], ["O", 0.228, 0.0627, 0.9183], ["O", 0.6874, 0.3806, 0.8576], ["Ta", 0.6669, 0.6347, 0.9368], ["O", 0.1589, 0.511, 0.7038], ["O", 0.1899, 0.5403, 0.918], ["O", 0.4292, 0.976, 0.8004], ["Hf", 0.0051, 0.7087, 0.855], ["O", 0.3228, 0.6563, 0.9658], ["Ta", 0.4711, 0.4733, 0.658], ["O", 0.3398, 0.8698, 0.8559], ["Ta", 0.2376, 0.4149, 0.723], ["O", 0.6232, 0.827, 0.6151], ["O", 0.3103, 0.1582, 0.9667], ["O", 0.672, 0.6232, 0.7526], ["Hf", 0.8953, 0.2458, 0.756], ["O", 0.2087, 0.8412, 0.6143], ["Ta", 0.1707, 0.1814, 0.9368], ["Ta", 0.5, 0.6542, 0.7821], ["O", 0.1611, 0.3251, 0.6131], ["O", 0.8392, 0.6535, 0.6141], ["Ta", 0.0255, 0.8465, 0.6932], ["O", 0.1365, 0.8624, 0.822], ["O", 0.806, 0.8159, 0.9197], ["O", 0.1883, 0.9751, 0.6638], ["O", 0.7466, 0.4583, 0.713], ["Hf", 0.1038, 0.4273, 0.6412], ["Ta", 0.296, 0.9745, 0.8831], ["Ta", 0.6896, 0.1774, 0.9404], ["O", 0.5129, 0.0136, 0.9665], ["Hf", 0.3337, 0.9934, 0.946], ["O", 0.121, 0.3376, 0.7537], ["Ta", 0.9987, 0.5226, 0.7931], ["Ta", 0.3471, 0.5291, 0.9381], ["N", 0.869, 0.0403, 0.7346], ["O", 0.6658, 0.8351, 0.7725], ["O", 0.3769, 0.6964, 0.8013], ["O", 0.0063, 0.0233, 0.9652], ["O", 0.7657, 0.3057, 0.9091], ["O", 0.9721, 0.8558, 0.7676]]}, "definitions": "The barrier for holes is the channel's valence edge less the insulator's, and that for electrons is the insulator's conduction edge less the channel's. By our own rule, the glass's valence edge passes over one filled level for every 20 anions, which in oxides usually puts it 0.2 to 0.7 eV under the highest, and with nitrogen can put it further. Its conduction edge passes over up to as many empty levels that are spread over fewer than ten atoms.", "run_times": ["r²SCAN and HSE06 on the channel's crystal (8 atoms): 8 s on 16 vCPUs (Intel Xeon).", "melt, quench and vibrations of the glass with PET-MAD, 6 runs (99 atoms): 874 to 940 s each on 4 vCPUs (Intel Xeon).", "r²SCAN relaxation of the glass in the DFT code, 6 runs (99 atoms): 133 to 1,050 s each on 16 vCPUs (AMD EPYC, Intel Xeon).", "levels of the glass in the DFT code, once with HSE06 and twice with dielectric-dependent PBE0, 6 runs (99 atoms): 275 to 479 s each on 16 vCPUs (AMD EPYC, Intel Xeon).", "melt and quench of the insulator on the channel with PET-MAD, 10 runs (278 atoms): 1,269 to 2,013 s each on 16 vCPUs (AMD EPYC).", "r²SCAN relaxation of the stack in the DFT code, 10 runs (374 atoms): 279 to 721 s each on 16 vCPUs (AMD EPYC, Intel Xeon)."]}